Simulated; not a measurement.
{"material": "P4/mmm TiAl(001) on Pm-3m MgPd(100)", "family": "joints between two conductors", "design": {"substrate": "MgPd", "film": "TiAl", "fit": 1}, "method": "One abrupt interface between two stoichiometric slabs in vacuum, at 0 K, with the film strained to the substrate. Indices are on the axes of each space group's standard setting. Each crystal was relaxed beforehand in r²SCAN+rVV10 in VASP. The learned potential PET-MAD ranked its faces and endings, and with D3 chose the arrangement, and but for magnetic metals and some other magnets set the film's thinning and inner displacements and each slab's far face, which DFT holds as they are. r²SCAN+rVV10 in our DFT code (PAW, 480 eV, dipole correction) relaxed up to 6 Å on each side of the interface, and the same atoms of each slab alone, for up to three pairs of endings. The values are those of the pair with the highest work of separation less the cost of its two cuts, which is the potential's less what the bare slabs gain in DFT.", "check_against_measurements": {"summary": "The works were compared with published values for 30 pairs. The 6 pairs of solid elements, whose values rest on estimated surface energies, were 0.27 J/m² off (root mean square), but the 24 of a metal on a carbide, nitride or boride, mostly measured as liquid drops and then raised by 28% (the median by which the solid metals' calculated surface energies exceed their liquids' measured surface tensions), were 1.3 J/m² too high on average, and their differences hardly beat predicting none (1.15 against 1.26 J/m²). The work functions of 41 faces, nearly all of elements, were 0.31 eV off, and 0.11 eV too low on average. Works between other compounds, and the distance, are unchecked. About a fifth of the library was added after this comparison: most of its magnets, ordered alloys and semimetals, every crystal of over 24 atoms, and those with Pr, Nd or a noble gas.", "properties": {"work of separation": {"bar": "missed, with an error in a change of 1.18 J/m², against a bar of 0.45 and 1.44 for predicting no change", "least_change_taken_as_resolved": "1.45 J/m²"}, "contact potential": {"bar": "missed, with an error in a change of 0.41 eV, against a bar of 0.30 and 0.82 for predicting no change", "least_change_taken_as_resolved": "0.45 eV"}}}, "warnings": ["Nothing tests how far the two crystals would react in time, or whether this interface could be grown. Other faces, endings or oxygen contents can give very different values."], "substrate": {"formula": "MgPd", "space_group": "Pm-3m", "lattice_lengths_A": [3.142, 3.142, 3.142], "face": "(100)", "cells_in_the_ending": 1, "outer_planes_before_relaxing": "Pd, Mg at 1.6 Å", "on_the_relaxed_bare_face": "each element's outermost atom lies at a depth of 0.0 Å for Pd and 1.4 Å for Mg", "bare_work_function_eV": 4.58}, "film": {"formula": "TiAl", "space_group": "P4/mmm", "lattice_lengths_A": [2.806, 2.806, 4.061], "face": "(001)", "cells_in_the_ending": 1, "outer_planes_before_relaxing": "Ti, Al at 2.0 Å", "on_the_relaxed_bare_face": "each element's outermost atom lies at a depth of 0.0 Å for Ti and 1.9 Å for Al", "note": "The lattice lengths are the unstrained crystal's, and the bare levels the strained film's.", "bare_work_function_eV": 4.7}, "fit": "5 cells of TiAl(001) on 4 of MgPd(100), with [2-10] along [010], in 39.5 Å² and 62 atoms; the film is strained by +0.1% and +0.1% in the plane and −0.1% along its normal", "values": {"work_of_separation_J_per_m2": 4.16, "shortest_distance_across_A": 2.45, "contact_potential_eV": 0.13}, "standard_errors": {"work_of_separation_J_per_m2": 0.12, "contact_potential_eV": 0.28, "shortest_distance_across_A": 0.02}, "definitions": {"work_of_separation_J_per_m2": "The energy to part the interface into two relaxed slabs, with the film still strained.", "shortest_distance_across_A": "The shortest distance between an atom of the substrate and one of the film.", "contact_potential_eV": "The film's work function less the substrate's, on the bare faces that join.", "standard_errors": "Rough allowances for tied endings, a field in a slab, charge in r²SCAN's bands or a semimetal's gap on the k-mesh. They aren't statistical, and leave out the method's own error."}, "search": ["the learned potential PET-MAD, with D3's dispersion, relaxed 32 placings of 4 pairs of endings, and has a work of separation of 4.10 J/m² for this one", "MgPd ends, before relaxing and in one cell of its face, in Pd, Mg at 1.6 Å", "TiAl ends, before relaxing and in one cell of its face, in Ti, Al at 2.0 Å"], "other_endings": ["in the same DFT with TiAl ending in Al, Ti at 2.0 Å, which ranks 0.27 J/m² behind: contact potential −0.44 eV and work of separation 3.92 J/m², with a bare work function of 4.14 eV for TiAl and Al–Pd nearest across (its joined cell's furthest atom, of Pd, moved 1.00 Å)", "another pair of endings ties with the first, in this ranking or in the potential's alone, so its values could have come first"], "bonding": "shortest distance across 2.45 Å (Ti–Pd, the film's atom first); contacts within 1.17 times their covalent radii and 0.7 Å of both atoms' shortest: Ti–Pd 30.4 per nm² at 2.45–2.98 Å", "structure": {"cell_A": [[6.284, 0.0, 0.0], [0.0, 6.284, 0.0], [0.0, 0.0, 35.84]], "symbols": "Mg Pd Mg Pd Mg Pd Mg Pd Mg Pd Mg Pd Mg Pd Mg Pd Mg Pd Mg Pd Mg Pd Mg Pd Mg Pd Mg Pd Mg Pd Mg Pd Al Ti Al Ti Al Ti Al Ti Al Ti Al Ti Al Ti Al Ti Al Ti Al Ti Al Ti Al Ti Al Ti Al Ti Al Ti", "substrate_atoms": 32, "positions_from_the_learned_potential_A": [[6.28, 0.0, 6.53], [1.57, 1.57, 7.99], [0.0, 0.0, 9.61], [1.57, 1.57, 11.16], [0.0, 0.0, 12.71], [1.61, 1.54, 14.27], [6.28, 0.0, 15.79], [1.63, 1.9, 17.42], [6.28, 3.14, 6.53], [1.57, 4.71, 7.99], [0.0, 3.14, 9.61], [1.57, 4.71, 11.16], [0.0, 3.14, 12.73], [1.6, 4.75, 14.28], [6.28, 3.14, 15.69], [1.24, 4.78, 17.41], [3.14, 0.0, 6.53], [4.71, 1.57, 7.99], [3.14, 0.0, 9.61], [4.71, 1.57, 11.16], [3.14, 6.28, 12.71], [4.68, 1.53, 14.27], [3.14, 0.0, 16.13], [5.03, 1.5, 17.41], [3.14, 3.14, 6.53], [4.71, 4.71, 7.99], [3.14, 3.14, 9.61], [4.71, 4.71, 11.16], [3.14, 3.14, 12.71], [4.68, 4.74, 14.27], [3.14, 3.14, 15.8], [4.65, 4.39, 17.4], [5.65, 1.23, 29.31], [6.28, 3.12, 27.4], [5.65, 1.23, 25.37], [6.28, 3.12, 23.37], [5.65, 1.27, 21.35], [6.28, 3.13, 19.28], [0.62, 5.0, 29.31], [1.25, 0.6, 27.4], [0.62, 5.0, 25.37], [1.25, 0.6, 23.36], [0.63, 4.97, 21.35], [1.23, 0.48, 19.41], [3.14, 6.26, 29.31], [3.77, 1.86, 27.4], [3.14, 6.26, 25.37], [3.76, 1.86, 23.36], [3.14, 6.26, 21.37], [3.64, 1.89, 19.42], [4.39, 3.75, 29.31], [5.02, 5.63, 27.4], [4.39, 3.75, 25.37], [5.03, 5.63, 23.36], [4.43, 3.75, 21.35], [5.04, 5.76, 19.42], [1.88, 2.49, 29.31], [2.51, 4.37, 27.4], [1.88, 2.49, 25.37], [2.51, 4.37, 23.36], [1.84, 2.49, 21.35], [2.63, 4.35, 19.41]], "relaxed_positions_A": [[6.28, 0.0, 6.53], [1.57, 1.57, 7.99], [0.0, 0.0, 9.61], [1.57, 1.57, 11.16], [0.0, 0.0, 12.74], [1.6, 1.54, 14.31], [6.28, 0.0, 15.9], [1.57, 1.78, 17.43], [6.28, 3.14, 6.53], [1.57, 4.71, 7.99], [0.0, 3.14, 9.61], [1.57, 4.71, 11.16], [0.0, 3.14, 12.74], [1.6, 4.75, 14.31], [6.29, 3.14, 15.76], [1.36, 4.72, 17.42], [3.14, 0.0, 6.53], [4.71, 1.57, 7.99], [3.14, 0.0, 9.61], [4.71, 1.57, 11.16], [3.14, 6.28, 12.73], [4.69, 1.54, 14.31], [3.14, -0.0, 16.1], [4.92, 1.57, 17.42], [3.14, 3.14, 6.53], [4.71, 4.71, 7.99], [3.14, 3.14, 9.61], [4.71, 4.71, 11.16], [3.14, 3.14, 12.74], [4.68, 4.74, 14.31], [3.14, 3.14, 15.9], [4.71, 4.5, 17.42], [5.65, 1.23, 29.41], [6.28, 3.12, 27.5], [5.65, 1.23, 25.46], [6.28, 3.12, 23.47], [5.65, 1.28, 21.43], [6.28, 3.13, 19.37], [0.62, 5.0, 29.41], [1.25, 0.61, 27.5], [0.62, 5.01, 25.46], [1.25, 0.6, 23.45], [0.63, 4.96, 21.43], [1.23, 0.51, 19.51], [3.14, 6.26, 29.41], [3.77, 1.86, 27.5], [3.14, 6.26, 25.46], [3.76, 1.86, 23.45], [3.14, 6.26, 21.44], [3.67, 1.88, 19.51], [4.39, 3.75, 29.41], [5.02, 5.63, 27.5], [4.39, 3.75, 25.46], [5.03, 5.64, 23.45], [4.44, 3.75, 21.43], [5.05, 5.73, 19.51], [1.88, 2.49, 29.41], [2.51, 4.38, 27.5], [1.88, 2.49, 25.46], [2.51, 4.37, 23.45], [1.84, 2.49, 21.43], [2.61, 4.35, 19.51]], "largest_force_eV_per_A": 0.024}, "run_times": ["structure search with the learned potential PET-MAD and D3 (62 atoms): 134 s on 16 vCPUs (AMD EPYC).", "r²SCAN+rVV10 relaxation of a slab in our DFT code, 4 runs (30 to 62 atoms): 37 to 170 s each on 16 vCPUs (AMD EPYC).", "r²SCAN+rVV10 single point of a slab in our DFT code, 5 runs (30 to 62 atoms): 23 to 185 s each on 16 vCPUs (AMD EPYC, Intel Xeon).", "r²SCAN+rVV10 relaxation of a slab in our DFT code (62 atoms): 265 s on 16 vCPUs (AMD EPYC)."]}